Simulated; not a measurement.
{"step": "AlH(CH3)* → AlH* + CH3*", "face": "RuAl(110)", "about": "Part of a network of reactions for the thermal atomic layer deposition of RuAl on itself. The slab was cut from the crystal at rev-vdW-DF2's lattice (a = 2.993 Å), and is 6.3 Å thick, with its lowest 50% of atoms held and Al and Ru outermost. In rev-vdW-DF2 its surface energy is 42% above that of the lowest face that was tried, (100), at chemical potentials midway between those of the film's equilibria with its two neighbouring solids. In rev-vdW-DF2's tests of this slab with Cl, CO and an adatom, a finer k-mesh than the energies' moved an energy of adsorption by up to 0.007 eV (0.4%), a wider cell (where the site was the same) by 0.01 eV (0.6%), and more held layers by 0.05 eV (2.7%), where the percentages are of those energies' mean size. The clean slab has no moment in rev-vdW-DF2, but r²SCAN+rVV10 has a magnetic state that is 1 meV an atom lower, which isn't used.", "method": "Plane-wave PAW DFT in our DFT code. rev-vdW-DF2 made the structures and vibrations, from starts that learned potentials proposed, and r²SCAN+rVV10, optB88-vdW and RPBE are single points on those structures. optB88-vdW is close kin to rev-vdW-DF2, so their agreement shows little, and RPBE has no dispersion, so it binds large fragments too weakly. A star marks what is adsorbed. Each fragment is alone in its cell on a clean face, where a film that grows is crowded and rough. Energies are electronic, with no zero-point energy unless they say so. The slab is Al32Ru32, with its lowest 32 atoms held, in a cell of 1.01 nm² by 25 Å, with a dipole correction. Its k-mesh is 2×2 shifted for structures and 3×3 for energies, which are extrapolated from a Gaussian smearing of 0.2 eV. Each energy had a search for lower electronic states. rev-vdW-DF2's also tested for a magnet, and the other methods have spin only where it found one. Wavenumbers are with the slab held still, so by the reduced mass the stretch of a bond to one of its atoms is too low, by up to about half where that atom is much the lighter. Reactants and products are each at their lowest found, and apart, from runs that aren't among those timed here. Atoms count as bonded within 1.22 times the sum of their covalent radii plus 0.1 Å, and hollows of different stacking aren't told apart.", "search": "The learned potential PET-MAD began 18 scans and 40 guesses with the bonds half made, and refined the lowest, which it also tried at 24 other places. Another learned potential climbed from 32 copies of the lowest tops. DFT tried 2 of the lowest paths, and a lower one may exist. Moves between sites and conformers are taken to be faster than the step. One calculator jumped between all these structures, which is the likely cause of any warning on its trajectory's energy.", "known_errors": ["Against 15 barriers of small molecules on Ru, Rh, Ir and NiAl, derived from measurements (three are those of functionals that match molecular beams, one of them RPBE), the mean absolute error was 0.41 eV (46% of the mean size) in rev-vdW-DF2, 0.50 (55%) in r²SCAN+rVV10, 0.35 (39%) in optB88-vdW and 0.16 (18%) in RPBE. On average rev-vdW-DF2 put the 7 from the gas 0.56 eV (77%) too low, the 5 splittings on the surface 0.29 eV (31%) too low and the 3 recombinations 0.28 eV (22%) too high. In rev-vdW-DF2, 29 differences between them of over 0.2 eV (0.87 on average) were 58% off, and 86% had the right sign. So rev-vdW-DF2 missed our pass mark (0.2 eV and 25%, with differences under 50% off and 85% right in sign). RPBE met it. Trends between faces are barely tested. No measured case had a halogen, a precursor or a large ligand, or was on Mo or a silicide.", "In all 26 whole reactions that were checked against tabulated enthalpies (of metal halides, carbonyls and RuO₄), all four methods put the way from the gaseous precursor to the film too far uphill, by a mean 1.6 to 1.9 eV a molecule (47% to 57% of the mean size). Their spread doesn't show this error, and how it's shared among the steps is unknown.", "A random 162 steps were searched again on PET-MAD alone, about three times as hard and from another seed. In rev-vdW-DF2 its top was over 0.1 eV lower (about 14% of a typical barrier) in 24, and that much higher in 11. Only 10 of the lower ones were converged saddles that lead to the products, and those were at most 0.5 eV lower.", "As a test of the program alone, VASP made r²SCAN+rVV10 single points on the same structures for 1099 steps of smaller fragments without spin. Its barriers differed from our DFT code's by a mean 0.004 eV (0.6% of their mean size), and by at most 0.03."], "outcome": "The top is a saddle that was converged on DFT's forces, with a negative curvature along its mode. DFT relaxations from its two sides gave the structures before and after it. Those could stop at 0.05 eV/Å, so either may be a shelf and no true minimum.", "top_above_the_reactants_eV": {"rev-vdW-DF2": 1.49, "r²SCAN+rVV10": 1.56, "optB88-vdW": 1.53, "RPBE": 1.87, "range": "0.38 eV, 24% of their mean size (0.07 eV without RPBE)"}, "reaction_energy_eV": {"rev-vdW-DF2": 0.65, "r²SCAN+rVV10": 0.67, "optB88-vdW": 0.77, "RPBE": 1.08, "range": "0.43 eV, 54% of their mean size (0.12 eV without RPBE)", "signs": "agree"}, "rates": {"about": "By transition-state theory, at kT/h over the highest in free energy of the top and the two sides, with no tunnelling, diffusion or count of equivalent paths. Where two fragments meet, a constant is per site, and is to be multiplied by both coverages. The adsorbate's atoms vibrate harmonically on a rigid slab, with imaginary modes and those under 50 cm⁻¹ raised to that, which understates the entropy of what is loosely bound.", "°C": [200, 300, 400], "forward": {"rev-vdW-DF2_zero_point_change_to_the_top_eV": -0.07, "rev-vdW-DF2_prefactor_over_the_top_at_300_°C_per_s": "3.9e+11", "log10_rate_constant_per_s": {"rev-vdW-DF2": [-3.5, -0.8, 1.0], "r²SCAN+rVV10": [-4.2, -1.5, 0.5], "optB88-vdW": [-4.0, -1.3, 0.6], "RPBE": [-7.6, -4.2, -1.9], "range": [4.1, 3.4, 2.9], "range_without_RPBE": [0.7, 0.7, 0.5]}}, "backward": {"rev-vdW-DF2_zero_point_change_to_the_top_eV": -0.01, "rev-vdW-DF2_prefactor_over_the_top_at_300_°C_per_s": "6.1e+12", "log10_rate_constant_per_s": {"rev-vdW-DF2": [4.0, 5.5, 6.6], "r²SCAN+rVV10": [3.4, 5.1, 6.2], "optB88-vdW": [4.7, 6.1, 7.1], "RPBE": [4.5, 6.0, 7.0], "range": [1.3, 1.0, 0.9], "range_without_RPBE": [1.3, 1.0, 0.9]}}}, "in_rev-vdW-DF2": {"apart": {"AlH(CH3)*": "Al to 2 Al and 2 Ru; H to 1 Ru", "AlH*": "Al to 2 Al and 2 Ru; H to 1 Ru", "CH3*": "C to 1 Al and 2 Ru"}, "along_the_path": {"before": {"eV_against_the_top_on_the_structures_mesh": -1.5, "parting_Al1–C2_Å": 1.96, "bonded": "Al to 2 Al and 2 Ru; H to 1 Ru"}, "top": {"eV_against_the_top_on_the_structures_mesh": 0.0, "parting_Al1–C2_Å": 2.28, "bonded": "Al to 2 Al and 2 Ru; C to 1 Al; H to 1 Ru"}, "after": {"eV_against_the_top_on_the_structures_mesh": -0.93, "parting_Al1–C2_Å": 3.69, "bonded": "Al to 2 Al and 2 Ru; C to 1 Al and 2 Ru; H to 1 Ru"}}, "at_the_top": {"bonds_to_the_slab_Å": {"Al1–Ru(s)": [2.42, 2.46], "Al1–Al(s)": [2.5, 3.16], "C2–Al(s)": [2.28], "H6–Ru(s)": [1.71]}, "own_bonds_Å": {"Al1–C2": 2.28, "C2–H3": 1.1, "C2–H4": 1.15, "C2–H5": 1.12, "Al1–H6": 1.87}, "bader_charge_e": 0.23, "bader_charges_e": {"Al1": 1.44, "C2": -0.78, "H3": 0.02, "H4": -0.02, "H5": -0.0, "H6": -0.44}, "work_function_eV": {"clean": 4.91, "with_it": 4.4}, "d_band_centre_of_the_bonded_atoms_when_clean_eV": -0.83, "largest_move_of_a_slab_atom_Å": 0.11, "wavenumbers_cm-1": "225i 130 173 198 267 292 312 343 484 595 814 1200 1282 1355 1557 2375 2778 2968", "structure_Å": "Al1 0.00 0.00 1.82; C2 1.63 -1.56 2.11; H3 2.57 -1.15 2.50; H4 1.82 -2.68 1.91; H5 0.97 -1.72 3.00; H6 -1.26 -1.38 1.70; Al(s) -2.11 1.50 0.01; Al(s) 1.34 -0.95 -0.06; Ru(s) 0.49 1.58 0.04; Ru(s) -1.37 -1.00 0.03"}}, "run_times": ["a search for a fragment's poses with the learned potential PET-MAD (70 atoms): 175 s on 16 vCPUs (AMD EPYC).", "a search for a step's saddles with the learned potential PET-MAD (70 atoms): 1,251 s on 16 vCPUs (AMD EPYC).", "rev-vdW-DF2 search for a saddle and its ends in our DFT code, with the learned potential PET-MAD choosing the steps (70 atoms): 553 s on 16 vCPUs (AMD EPYC).", "rev-vdW-DF2 relaxation of a slab in our DFT code (64 atoms): 22 s on 16 vCPUs (AMD EPYC).", "rev-vdW-DF2 single point on a slab in our DFT code, with a search for lower electronic states, 3 runs (64 to 70 atoms): 15 to 615 s each on 16 vCPUs (AMD EPYC, Intel Xeon).", "r²SCAN+rVV10 single point on a slab in our DFT code, with a search for lower electronic states, 2 runs (64 to 70 atoms): 141 to 202 s each on 16 vCPUs (AMD EPYC, Intel Xeon).", "optB88-vdW single point on a slab in our DFT code, with a search for lower electronic states, 2 runs (64 to 70 atoms): 29 to 72 s each on 16 vCPUs (AMD EPYC, Intel Xeon).", "RPBE single point on a slab in our DFT code, with a search for lower electronic states, 2 runs (64 to 70 atoms): 24 to 70 s each on 16 vCPUs (AMD EPYC, Intel Xeon).", "searches for saddles and their ends with a learned potential, and not DFT (70 atoms): 18 s on one shared H100.", "rev-vdW-DF2 force constants of an adsorbate by finite differences in our DFT code (70 atoms): 317 s on 16 vCPUs (AMD EPYC)."]}